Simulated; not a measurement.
{"formula": "VPO4", "space_group": "P6_3mc", "property": "refractive index and optical absorption", "method": {"name": "r²SCAN+U by independent particles, moved to HSE06's gap, without excitons, local fields, phonons or spin–orbit coupling", "program": "dft", "known_error": "We have no test on magnets, and in our tests on 54 other crystals with direct gaps over 1.2 eV, it missed the refractive index measured below the gap by 3% on average."}, "notes": ["In a magnet one shift for all transitions is crude, and those within an ion's own shell, which colour many such crystals, are missing.", "The onsets share the error of HSE06's gap. In our tests on seven magnetic oxides of Ti or V, HSE06's gap was 0.9 to 2.2 eV wider than the measured one.", "The remaining notes are on the crystal's structure and ground state.", "In our tests on oxides, the gap in r²SCAN with a U missed measured ones by 0.5 eV on average, and was about as often too wide as too narrow.", "r²SCAN+U can choose the wrong magnetic order, or give one to a crystal that really has none."], "caution": "Some of these results are doubtful; see the notes after them.", "values": {"refractive_index_at_long_wavelengths": 1.5, "electronic_permittivity": 2.26, "refractive_index_at_589_nm": 1.53, "birefringence_at_long_wavelengths": 0.002, "birefringence_at_589_nm": 0.004, "abbe_number": 26, "onset_of_direct_absorption_at_1_per_μm_eV": 3.7, "onset_above_band_gap_eV": 0.04, "onset_of_direct_absorption_at_10_per_μm_eV": 3.98, "direct_absorption_at_589_nm_per_μm": 0, "efficiency_of_an_ideal_solar_cell_0.5_μm_thick_by_direct_absorption_percent": 0.5}, "structure": {"cell": {"a": 5.55, "c": 9.045}, "sites": [["V", "2b", "1/3", "2/3", 0], ["P", "2b", "1/3", "2/3", 0.3754], ["O", "2b", "1/3", "2/3", 0.2069], ["O", "6c", 0.4829, 0.5171, 0.4316]], "relaxed_in": "r²SCAN+U (U = 1 eV on V)", "starting_structure": "a calculated one from the Open Quantum Materials Database"}, "ground_state": {"method": "r²SCAN+U", "program": "dft", "energy_above_hull_meV_per_atom": 157, "magnetic_order": "antiferromagnetic"}, "notes_on_the_results": {"notes": ["Every transition is moved up by 1.50 eV, which makes the least direct gap 3.69 eV, as in HSE06. The band gap in HSE06 is 3.66 eV, and without phonons nothing is absorbed between the two.", "The transition across r²SCAN+U's least direct gap is weak: its Kane energy 2|p|²/m is 0.07 eV, as a mean over polarisations (0.11 across c and 0.00 along c). No transition at that point up to 3.0 eV higher has a mean Kane energy of 1 eV.", "Some polarisation reaches 1 per μm at 3.69 eV, and at 3.92 eV all of them do, a spread of 0.23 eV. By axis, it is first reached at 3.69 eV across c and 3.92 eV along c.", "Up to 11 eV, the mean ε₂, smoothed by 0.1 eV, has 5 peaks, of which the lowest in energy and the most prominent are 0.98 at 4.1 eV, 0.37 at 5.6 eV, 1.1 at 6.7 eV and 1.9 at 8.1 eV.", "The order of its spins splits polarisations that the given structure makes alike, so the spread of the onsets is unsure, and the birefringence may owe something to that order.", "The remaining notes are on the crystal's structure and ground state.", "The crystal lies 157 meV per atom above another structure of this formula, a measured one (COD 8103857) in space group Cmcm."]}, "run_times": {"this_property": ["HSE06 single point with band energies (24 atoms, 16 k-points, bands at 1 k-point, spin-polarised): 89 s on 16 vCPUs (Intel Xeon).", "r²SCAN+U single point with independent-particle optics (24 atoms, 96 k-points, 197 bands, k·p interpolation between the k-points, spin-polarised): 3.3 min on 16 vCPUs (Intel Xeon).", "r²SCAN+U single point with independent-particle optics (24 atoms, 96 k-points, 1 k-point for the optics, 59 empty bands, spin-polarised): 2.8 min on 16 vCPUs (Intel Xeon).", "Together these used 2.0 vCPU-hours."]}}